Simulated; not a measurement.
{"formula": "RbPdH3", "space_group": "P6_3/mmc", "property": "Bader charges", "method": {"name": "r²SCAN, with Bader's analysis of the density", "program": "our DFT code", "known_error": "In our tests on over 100 crystals, our DFT code's and VASP's mean charges of an element differed by 0.01 e in the median, and by about 0.3 e at most, in perchlorates, where our DFT code's match a calculation with all the electrons."}, "notes": ["A Bader charge is not an oxidation state: in a salt it's usually smaller, and in an alloy it also counts how the atoms share the space.", "Our own script averages the atoms' charges, and gives any maximum of the density on a bond between two like atoms of a non-metal or metalloid to those atoms.", "Electrons between the atoms, as in an electride, count as an atom's unless the density has a maximum there."], "structure": {"cell": {"a": 5.976, "c": 5.25}, "sites": [["Rb", "2c", "1/3", "2/3", 0.25], ["Pd", "2a", 0, 0, 0], ["H", "6h", 0.8807, 0.7614, 0.25]], "relaxed_in": "r²SCAN", "starting_structure": "a calculated one, made by putting other elements into a structure from the Materials Project or the Crystallography Open Database and relaxing it with the learned potential PET-OMat"}, "values": {"mean_charges_e": {"Rb": 0.8, "Pd": 0.03, "H": -0.28}, "mean_basin_volumes_Å3": {"Rb": 30.6, "Pd": 21.1, "H": 9.8}}, "ground_state": {"method": "r²SCAN", "program": "our DFT code", "energy_above_hull_meV_per_atom": 36, "magnetic_order": "none"}, "run_times": {"this_property": ["Our DFT code, r²SCAN single point with Bader charges (10 atoms, 810 k-points): 16 s on 4 vCPUs (Intel Xeon)."]}}